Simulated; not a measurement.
{"formula": "LaPd4CuZn2", "space_group": "R-3m", "property": "Bader charges", "method": {"name": "r²SCAN, with Bader's analysis of the density", "program": "our DFT code", "known_error": "In our tests on over 100 crystals, our DFT code's and VASP's mean charges of an element differed by 0.01 e in the median, and by about 0.3 e at most, in perchlorates, where our DFT code's match a calculation with all the electrons."}, "notes": ["Sites are numbered by element in the order of the structure's list, and are given only where an element's atoms differ by 0.05 e or more.", "A Bader charge is not an oxidation state: in a salt it's usually smaller, and in an alloy it also counts how the atoms share the space.", "Our own script averages the atoms' charges, and gives any maximum of the density on a bond between two like atoms of a non-metal or metalloid to those atoms.", "Electrons between the atoms, as in an electride, count as an atom's unless the density has a maximum there."], "structure": {"cell": {"a": 4.263, "c": 25.832}, "sites": [["La", "3a", 0, 0, 0], ["Pd", "6c", 0, 0, 0.1303], ["Pd", "6c", 0, 0, 0.4026], ["Cu", "3b", 0, 0, 0.5], ["Zn", "6c", 0, 0, 0.233]], "relaxed_in": "r²SCAN", "starting_structure": "a calculated one from the Alexandria database"}, "values": {"mean_charges_e": {"La": 1.51, "Pd": -0.61, "Cu": 0.22, "Zn": 0.35}, "charges_of_unlike_sites_e": {"Pd1": -0.42, "Pd2": -0.8}, "mean_basin_volumes_Å3": {"La": 22.0, "Pd": 19.2, "Cu": 11.2, "Zn": 12.8}}, "ground_state": {"method": "r²SCAN", "program": "our DFT code", "energy_above_hull_meV_per_atom": 85, "magnetic_order": "none"}, "run_times": {"this_property": ["Our DFT code, r²SCAN single point with Bader charges (8 atoms, 722 k-points): 49 s on 4 vCPUs (Intel Xeon)."]}}